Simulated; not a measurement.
{"formula": "CaFeN3", "space_group": "Cmcm", "property": "band gap", "method": {"name": "HSE06, without phonons or spin–orbit coupling", "program": "dft", "known_error": "In our tests on 44 magnetic insulators of 3d metals, HSE06 missed the measured gap, mostly an edge of absorption, by 0.7 eV on average, and was usually too wide."}, "notes": ["HSE06's band edges were sought on its k-mesh, at points where the ground state's bands lie at or near their edges, and where its own levels pointed to a narrower gap. So a place that symmetry doesn't fix is usually taken from those bands, and is only rough.", "HSE06 can open a false gap in a magnetic chalcogenide, pnictide or intermetallic compound of V, Cr, Fe, Co or Ni that is really a metal, or make a real gap far too wide: in one of our tests three times the measured one.", "Coordinates of k are in the reciprocal axes of the conventional cell.", "The remaining notes are on the crystal's structure and ground state.", "r²SCAN can give a metal moments that are too large, or that the real one lacks, and can choose the wrong order."], "caution": "The crystal's structure or ground state is in some doubt; see the notes after the results.", "structure": {"cell": {"a": 3.964, "b": 11.344, "c": 5.668}, "sites": [["Ca", "4c", 0, 0.3895, 0.25], ["Fe", "4c", 0, 0.0994, 0.25], ["N", "4a", 0, 0, 0], ["N", "8g", 0.1539, 0.7062, 0.25]], "relaxed_in": "r²SCAN", "starting_structure": "a calculated one from the Alexandria database"}, "values": {"band_gap_eV": 1.28, "gap_type": "indirect", "valence_top_at": "near k = (0.28, 1, 0)", "conduction_bottom_at": "Γ", "least_direct_gap_eV": 1.4, "least_direct_gap_at": "zone-boundary point k = (0, 1, 0)"}, "ground_state": {"method": "r²SCAN", "program": "dft", "energy_above_hull_meV_per_atom": 101, "band_gap_eV": 0.0, "magnetic_order": "antiferromagnetic"}, "notes_on_the_results": {"notes": ["The structure was relaxed as a metal's, since r²SCAN leaves it no gap.", "The remaining notes are on the crystal's structure and ground state.", "The ground state's bands, in r²SCAN, touch or overlap only slightly, and that functional can close a real gap."]}, "run_times": {"this_property": ["HSE06 single point with band energies (10 atoms, 144 k-points, bands at 3 k-points, spin-polarised): 66 s on 16 vCPUs (AMD EPYC)."]}}